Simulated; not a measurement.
{"formula": "Ti2I3Cl", "space_group": "Pmn2_1", "property": "electric field gradients and quadrupole couplings", "method": {"name": "r²SCAN+U+rVV10 (U = 1.4 eV on Ti)", "program": "dft", "known_error": "In our tests on 74 crystals, none a known magnet or with a U, 83 quadrupole couplings lay typically 10% from the measured ones, but small ones can be far off, and in four salts with nearly degenerate d orbitals Fe's Mössbauer splittings were mostly 1.6 to 3 times too large."}, "notes": ["The gradients are for atoms at rest. Vzz is the tensor's principal value of largest size. A coupling is the size of eQVzz/h, for the isotope's tabulated quadrupole moment Q (Stone, IAEA, INDC(NDS)-0833, 2021). A site's number counts its element's sites in the structure's order.", "Spin–orbit coupling is left out, which can move the gradients at and beside I. In our tests it moved some heavy elements' by next to nothing, and Bi's in Bi₂Se₃ by over half.", "The gradients are those of the magnetic state, whose order, uneven filling of the orbitals or slight distortion can give a site a gradient or an asymmetry that the structure's symmetry forbids. Where it makes a site's atoms differ, the largest is given. An NQR line leaves out the hyperfine field of that order, which would split it.", "The remaining notes are on the crystal's structure and ground state.", "In our tests on five chlorides and bromides, the gap in r²SCAN with a U was up to 1.5 eV too narrow.", "r²SCAN+U+rVV10 can choose the wrong magnetic order, or give one to a crystal that really has none."], "caution": "The crystal's structure or ground state is in some doubt; see the notes after the results.", "structure": {"cell": {"a": 4.082, "b": 7.043, "c": 13.564}, "sites": [["Ti", "2a", 0, -0.079, 0], ["Ti", "2a", 0, 0.5972, 0.4979], ["I", "2a", 0, 0.2535, 0.3755], ["I", "2a", 0, 0.5803, 0.1233], ["I", "2a", 0, 0.9233, 0.6294], ["Cl", "2a", 0, 0.2433, 0.9081]], "relaxed_in": "r²SCAN+U+rVV10 (U = 1.4 eV on Ti)", "starting_structure": "a calculated one from the Open Quantum Materials Database"}, "values": {"sites": {"Ti1": {"Vzz_1e21_V_per_m2": 4.24, "asymmetry": 0.49, "isotope": "49Ti", "quadrupole_coupling_size_MHz": 25.3, "highest_NQR_line_MHz": 5.29}, "Ti2": {"Vzz_1e21_V_per_m2": 4.42, "asymmetry": 0.2, "isotope": "49Ti", "quadrupole_coupling_size_MHz": 26.4, "highest_NQR_line_MHz": 5.63}, "I1": {"Vzz_1e21_V_per_m2": 4.67, "asymmetry": 0.07, "isotope": "127I", "quadrupole_coupling_size_MHz": 77.6, "highest_NQR_line_MHz": 23.3}, "I2": {"Vzz_1e21_V_per_m2": 1.39, "asymmetry": 0.69, "isotope": "127I", "quadrupole_coupling_size_MHz": 23.1, "highest_NQR_line_MHz": 6.44}, "I3": {"Vzz_1e21_V_per_m2": 3.6, "asymmetry": 0.44, "isotope": "127I", "quadrupole_coupling_size_MHz": 59.9, "highest_NQR_line_MHz": 17.3}, "Cl": {"Vzz_1e21_V_per_m2": -3.25, "asymmetry": 0.48, "Vzz_axis": "along c", "isotope": "35Cl", "quadrupole_coupling_size_MHz": 6.42, "highest_NQR_line_MHz": 3.33}}}, "ground_state": {"method": "r²SCAN+U+rVV10", "program": "dft", "energy_above_hull_meV_per_atom": 27, "magnetic_order": "antiferromagnetic"}, "notes_on_the_results": {"notes": ["By Löwdin's projections, Cl's p orbital along the axis of Vzz holds 1.88 electrons, and the two across it 1.84 each on average. These counts move charge from anions to cations, so they compare only between sites with like neighbours, and to about 0.03 electron. In our tests an imbalance of under 0.2 electron followed the gradient poorly.", "The remaining notes are on the crystal's structure and ground state.", "The crystal's relaxation moved far from the starting structure.", "In its magnetic order, a distortion shifts atoms by up to 0.02 Å, which is averaged out in the structure that is given.", "The electrons with a U may settle in several states, and this is the lowest that a search found in this cell."]}, "run_times": {"this_property": ["r²SCAN+U+rVV10 single point with electric field gradients (24 atoms, 48 k-points, spin-polarised): 3.4 min on 16 vCPUs (Intel Xeon).", "r²SCAN+U+rVV10 single point (24 atoms, 48 k-points, spin-polarised): 2.9 min on 16 vCPUs (Intel Xeon).", "Together these used 99 vCPU-minutes."]}}